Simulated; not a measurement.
{"formula": "Ag4Zn7Al", "space_group": "Cm", "property": "relaxed structure and formation energy", "method": {"name": "r²SCAN", "program": "dft", "known_error": "On alloys and other crystals with few anions or none in our tests, it missed measured formation enthalpies by 0.05 eV per atom and volumes by 1.5% on average. Its competing phases and elements may have used any of our builds. Put on one zero, their energies agreed within 0.13 meV per atom in nine of ten, but about one magnetic run in fifty ended in another state."}, "notes": ["A learned potential took the relaxation's first steps, and DFT finished it. No distortion of lower symmetry was looked for, except any that an order of spins or orbitals brings, so the crystal may be unstable against one.", "The hull is built from a list of measured and predicted phases of these elements, in the same method. Most of those were relaxed by a learned potential and then loosely by DFT, which in a few left the potential's cell as it was.", "In our tests the cohesive energies of 22 transition metals missed by 0.4 eV per atom on average, and a compound carries its elements' errors in proportion.", "The states at the Fermi level are averaged over about 0.1 eV.", "A label such as Ag1 counts that element's sites, in the structure's order.", "The formation energy is relative to fcc Ag, hcp Zn and fcc Al.", "Our list of phases has no other structure of this formula, so none was compared."], "values": {"formation_energy_eV_per_atom": 0.005, "energy_above_hull_meV_per_atom": 51, "cohesive_energy_eV_per_atom": 2.11, "band_gap_eV": 0.0, "states_at_fermi_level_per_eV_per_atom": 0.23, "unenhanced_sommerfeld_coefficient_mJ_per_K2_per_mol_of_atoms": 0.55, "density_g_per_cm3": 8.13, "volume_Å3_per_atom": 15.6, "magnetic_order": "none", "dimensions_of_bonding": 3, "is_polar": true, "nearest_neighbours_Å": {"Ag–Zn": 2.53, "Zn–Zn": 2.6, "Ag–Al": 2.69, "Zn–Al": 2.69}, "neighbours": {"Ag1": "2 Al at 2.76 Å, 6 Zn at 2.78 to 2.92 Å and 4 Ag (2 at 2.85 and 2 at 2.95 Å)", "Ag2": "7 Zn at 2.53 to 2.75 Å and 4 Ag (2 at 2.85 and 2 at 2.93 Å)", "Ag3": "8 Zn at 2.61 to 2.82 Å, 1 Al at 2.69 Å and 2 Ag at 2.85 Å", "Ag4": "7 Zn at 2.74 to 2.95 Å and 6 Ag (2 at 2.85, 2 at 2.93 and 2 at 2.95 Å)", "Zn1": "4 Ag (1 at 2.53, 1 at 2.62 and 2 at 2.85 Å), 6 Zn (2 at 2.66, 2 at 2.85 and 2 at 2.98 Å) and 1 Al at 2.79 Å", "Zn2": "2 Ag at 2.58 and 2.61 Å and 10 Zn at 2.70 to 2.85 Å [cuboctahedron]", "Zn3": "7 Zn at 2.60 to 2.85 Å, 1 Al at 2.72 Å and 4 Ag (2 at 2.72 and 2 at 2.82 Å) [anticuboctahedron]", "Zn4": "7 Zn at 2.60 to 2.85 Å and 5 Ag (2 at 2.80, 2 at 2.86 and 1 at 2.90 Å) [anticuboctahedron]", "Zn5": "7 Zn at 2.69 to 2.98 Å, 2 Al at 2.69 Å and 3 Ag (2 at 2.75 and 1 at 2.92 Å)", "Zn6": "6 Zn at 2.69 to 2.85 Å and 5 Ag (2 at 2.74, 1 at 2.78 and 2 at 2.82 Å)", "Zn7": "5 Ag (1 at 2.57, 2 at 2.68 and 2 at 2.95 Å), 5 Zn (3 at 2.80 and 2 at 2.85 Å) and 2 Al at 2.83 Å [anticuboctahedron]", "Al": "6 Zn at 2.69 to 2.83 Å, 3 Ag (1 at 2.69 and 2 at 2.76 Å) and 2 Al at 2.85 Å"}, "lowest_mixture_of_other_formulas": [{"formula": "AgZn2", "space_group": "Fd-3m", "share_of_atoms": 0.875, "formation_energy_eV_per_atom": -0.048, "structure_is_by_analogy": true}, {"formula": "AgAl", "space_group": "Pmmn", "share_of_atoms": 0.083, "formation_energy_eV_per_atom": -0.043, "structure_is_from": "Alexandria"}, {"formula": "Al", "share_of_atoms": 0.042}], "energy_above_that_mixture_meV_per_atom": 51}, "structure": {"cell": {"a": 17.221, "b": 2.848, "c": 8.78, "beta": 119.6}, "sites": [["Ag", "2a", 0, 0, 0], ["Ag", "2a", 0.1478, 0, 0.6649], ["Ag", "2a", 0.3266, 0, 0.3444], ["Ag", "2a", 0.5509, 0, 0.3312], ["Zn", "2a", 0.215, 0, 0.4655], ["Zn", "2a", 0.242, 0, 0.0027], ["Zn", "2a", 0.5793, 0, 0.8356], ["Zn", "2a", 0.6654, 0, 0.1763], ["Zn", "2a", 0.8048, 0, 0.8079], ["Zn", "2a", 0.8953, 0, 0.1599], ["Zn", "2a", 0.9767, 0, 0.5253], ["Al", "2a", 0.3988, 0, 0.6947]], "relaxed_in": "r²SCAN", "before_relaxation": {"source": "a calculated one from the Alexandria database", "space_group": "Cm", "cell": {"a": 17.362, "b": 2.924, "c": 8.901, "beta": 120.02}, "sites": [["Ag", "2a", 0, 0, 0], ["Ag", "2a", 0.1509, 0, 0.6682], ["Ag", "2a", 0.329, 0, 0.3484], ["Ag", "2a", 0.5537, 0, 0.3333], ["Zn", "2a", 0.2171, 0, 0.4669], ["Zn", "2a", 0.2417, 0, 0.0063], ["Zn", "2a", 0.5807, 0, 0.8358], ["Zn", "2a", 0.6666, 0, 0.1756], ["Zn", "2a", 0.8074, 0, 0.8129], ["Zn", "2a", 0.8965, 0, 0.1639], ["Zn", "2a", 0.9788, 0, 0.5289], ["Al", "2a", 0.3999, 0, 0.6969]]}}, "notes_on_the_results": {"notes": ["No lower state came from starting with parallel spins."]}, "run_times": {"relaxation_and_ground_state": ["The learned potential PET-MAD, first guess at the structure, which DFT may not use (12 atoms): 13 s on 4 vCPUs (AMD EPYC).", "r²SCAN single point, 2 runs (12 atoms): 23 s (192 k-points, light settings) and 88 s (48 k-points, spin-polarised) on 4 vCPUs (Intel Xeon).", "r²SCAN single point, 3 runs (12 atoms): from 22 s (192 k-points, spin-polarised, light settings) to 32 s (480 k-points) on 16 vCPUs (Intel Xeon), summing to 77 s.", "r²SCAN relaxation, 2 runs (12 atoms): 24 s (225 k-points, 5 steps) and 48 s (480 k-points, 4 steps) on 16 vCPUs (Intel Xeon).", "r²SCAN single point with band energies (12 atoms, 240 k-points, bands at 363 k-points): 59 s on 16 vCPUs (Intel Xeon).", "Together these used 64 vCPU-minutes."]}}